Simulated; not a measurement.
{"formula": "SrY3Ir", "space_group": "P2_1/m", "property": "electric field gradients and quadrupole couplings", "method": {"name": "r²SCAN", "program": "dft", "known_error": "These runs use the DFT code's usual PAW data, as the ground state did."}, "notes": ["The gradients are for atoms at rest. Vzz is the tensor's principal value of largest size. A coupling is the size of eQVzz/h, for the isotope's tabulated quadrupole moment Q (Stone, IAEA, INDC(NDS)-0833, 2021). A site's number counts its element's sites in the structure's order.", "Spin–orbit coupling is left out, which can move the gradients at and beside Ir. In our tests it moved some heavy elements' by next to nothing, and Bi's in Bi₂Se₃ by over half.", "The gradients are those of the magnetic state, whose order, uneven filling of the orbitals or slight distortion can give a site a gradient or an asymmetry that the structure's symmetry forbids. Where it makes a site's atoms differ, the largest is given. An NQR line leaves out the hyperfine field of that order, which would split it."], "caution": "Some of these results are doubtful; see the notes after them.", "values": {"sites": {"Sr": {"Vzz_1e21_V_per_m2": -3.75, "asymmetry": 0.08, "isotope": "87Sr", "quadrupole_coupling_size_MHz": 27.7, "highest_NQR_line_MHz": 4.61}, "Y1": {"Vzz_1e21_V_per_m2": 5.53, "asymmetry": 0.08}, "Y2": {"Vzz_1e21_V_per_m2": 7.33, "asymmetry": 0.16}, "Y3": {"Vzz_1e21_V_per_m2": 2.59, "asymmetry": 0.71}, "Ir": {"Vzz_1e21_V_per_m2": -24.6, "asymmetry": 0.39, "Vzz_axis": "at 49° to its shortest bond (to Y)", "isotope": "191Ir", "quadrupole_coupling_size_MHz": 485, "highest_NQR_line_MHz": 249}}}, "structure": {"cell": {"a": 9.276, "b": 3.795, "c": 9.431, "beta": 104.27}, "sites": [["Sr", "2e", 0.1948, 0.25, 0.025], ["Y", "2e", 0.5913, 0.25, 0.2149], ["Y", "2e", 0.664, 0.25, 0.5908], ["Y", "2e", 0.977, 0.25, 0.345], ["Ir", "2e", 0.2345, 0.25, 0.5895]], "relaxed_in": "r²SCAN", "starting_structure": "a calculated one from the Open Quantum Materials Database"}, "ground_state": {"method": "r²SCAN", "program": "dft", "energy_above_hull_meV_per_atom": 86, "magnetic_order": "ferrimagnetic", "kind_of_order_is_decided_in_this_method": false}, "notes_on_the_results": {"notes": ["The gradient at Ir is less sure than the known error says.", "At Sr, Y1, Y2 and Y3, a coarser mesh of k-points may change the gradient by up to a quarter, or by 0.04 × 10²¹ V/m² where it is small.", "The remaining notes are on the crystal's structure and ground state.", "The magnetic order is undecided, since a rougher run with opposed spins, which are slight within the atomic spheres, ended near or below parallel spins and wasn't followed up. DFT often gives a metal weak moments that the real one lacks, so this one's may not be real."]}, "run_times": {"this_property": ["r²SCAN single point with electric field gradients (10 atoms, 1,188 k-points, spin-polarised): 5.2 min on 16 vCPUs (Intel Xeon).", "r²SCAN single point with electric field gradients on a coarser k-mesh as a check (10 atoms, 576 k-points, spin-polarised): 3.9 min on 16 vCPUs (Intel Xeon).", "Together these used 2.4 vCPU-hours."]}}